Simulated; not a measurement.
{"formula": "TiRh5Ga4", "space_group": "P4/mmm", "property": "electric field gradients and quadrupole couplings", "method": {"name": "r²SCAN", "program": "dft", "known_error": "In our tests on 74 crystals, 83 quadrupole couplings of various elements lay typically 10% from the measured ones, and within 25% four times in five, though small ones can be far off."}, "notes": ["The gradients are for atoms at rest. Vzz is the tensor's principal value of largest size. A coupling is the size of eQVzz/h, for the isotope's tabulated quadrupole moment Q (Stone, IAEA, INDC(NDS)-0833, 2021). A site's number counts its element's sites in the structure's order."], "caution": "Some of these results are doubtful; see the notes after them.", "values": {"sites": {"Ti": {"Vzz_1e21_V_per_m2": 0.13, "asymmetry": 0.0, "isotope": "49Ti", "quadrupole_coupling_size_MHz": 0.792, "highest_NQR_line_MHz": 0.17}, "Rh1": {"Vzz_1e21_V_per_m2": 2.13, "asymmetry": 0.0}, "Rh2": {"Vzz_1e21_V_per_m2": -0.7, "asymmetry": 0.0}, "Rh3": {"Vzz_1e21_V_per_m2": 1.2, "asymmetry": 0.0}, "Ga1": {"Vzz_1e21_V_per_m2": -2.2, "asymmetry": 0.0, "Vzz_axis": "along c", "isotope": "69Ga", "quadrupole_coupling_size_MHz": 9.11, "highest_NQR_line_MHz": 4.56}, "Ga2": {"Vzz_1e21_V_per_m2": -0.33, "asymmetry": 0.0, "Vzz_axis": "along c", "isotope": "69Ga", "quadrupole_coupling_size_MHz": 1.36, "highest_NQR_line_MHz": 0.681}}}, "structure": {"cell": {"a": 2.951, "c": 15.825}, "sites": [["Ti", "1a", 0, 0, 0], ["Rh", "1d", 0.5, 0.5, 0.5], ["Rh", "2h", 0.5, 0.5, 0.1096], ["Rh", "2h", 0.5, 0.5, 0.3073], ["Ga", "2g", 0, 0, 0.2064], ["Ga", "2g", 0, 0, 0.4027]], "relaxed_in": "r²SCAN", "starting_structure": "a calculated one from the Alexandria database"}, "ground_state": {"method": "r²SCAN", "program": "dft", "energy_above_hull_meV_per_atom": 55, "magnetic_order": "none"}, "notes_on_the_results": {"notes": ["By Löwdin's projections, Ga1's p orbital along the axis of Vzz holds 0.81 electrons, and the two across it 0.72 each on average; Ga2's p orbital along the axis of Vzz holds 0.73 electrons, and the two across it 0.72 each on average. These counts move charge from anions to cations, so they compare only between sites with like neighbours, and to about 0.03 electron. In our tests an imbalance of under 0.2 electron followed the gradient poorly.", "At Ti, Rh1, Rh2 and Rh3, a coarser mesh of k-points may change the gradient by up to a quarter, or by 0.04 × 10²¹ V/m² where it is small."]}, "run_times": {"this_property": ["r²SCAN single point with electric field gradients (10 atoms, 2,904 k-points): 22 s on 16 vCPUs (AMD EPYC).", "r²SCAN single point with electric field gradients (10 atoms, 1,350 k-points): 46 s on 4 vCPUs (AMD EPYC).", "r²SCAN single point (10 atoms, 676 k-points): 31 s on 4 vCPUs (AMD EPYC).", "Together these used 11 vCPU-minutes."]}}